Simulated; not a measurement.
{"title": "Co-reactant's ligand exchange, on hydroxylated monoclinic HfO₂(-111), with 2.3 terminal OH and 2.3 bridging OH per nm²: first Ta(NMe₂)₅ binds at O–H and loses NMe₂ as HNMe₂; and in this step H₂O replaces the grafted group's NMe₂ with OH, releasing HNMe₂", "sort": "co-reactant's ligand exchange", "process": "Steps of this sort occur in a co-reactant's half-cycle of atomic layer deposition. These molecules and this surface are one of many combinations that were calculated for comparison, and need not be a working process.", "equation": "O–Ta(NMe₂)₄* + H₂O → O–Ta(NMe₂)₃(OH)* + HNMe₂", "notation": "A star marks what is bound to the surface. The atoms before a grafted atom count the surface's hydrogens that its ligands have taken, and it may be bonded to more. NMe₂ is dimethylamido.", "surface": "hydroxylated monoclinic HfO₂(-111), with 2.3 terminal OH and 2.3 bridging OH per nm², carrying the product of O–H* + Ta(NMe₂)₅ → O–Ta(NMe₂)₄* + HNMe₂. Its Ta atom is bonded to one O and one OH of the face's own", "molecules": ["Ta(NMe₂)₅, pentakis(dimethylamido)tantalum (PDMAT)", "H₂O, water", "HNMe₂, dimethylamine"], "series": [{"series": "on several surfaces: first Ta(NMe₂)₅ binds at X–H and loses NMe₂ as HNMe₂; and in this step H₂O replaces the grafted group's NMe₂ with OH, releasing HNMe₂", "what_changes": "the surface", "here": "hydroxylated monoclinic HfO₂(-111), with 2.3 terminal OH and 2.3 bridging OH per nm²"}, {"series": "on hydroxylated monoclinic HfO₂(-111), with 2.3 terminal OH and 2.3 bridging OH per nm²: first TaL₅ binds at O–H and loses L as HL; and in this step H₂O replaces the grafted group's L with OH, releasing HL", "what_changes": "the ligand L", "here": "NMe₂"}], "method": {"slab": "The slab was cut from the bulk crystal, with 3 trilayers, of which the lowest is held. Water was split on it, at places that were sought with the learned potential PET-MAD and ranked in r²SCAN+rVV10. Its back has the same ending, which is held too. The cell has r²SCAN+rVV10's own lattice constants. A terminal OH can lean over to bridge two Hf at almost no change of energy, so an adsorbate can move it. On the like face of ZrO₂ every OH is bridging. For this record DFT relaxed all but the 45 held atoms of the slab's 162 (Hf₃₆TaC₈H₃₅N₄O₇₈), in a periodic cell of 11.87 by 12.09 Å at 114° (1.31 nm²) that is 27.5 Å high.", "dft": "Plane-wave PAW DFT in our DFT code, with a cutoff of 540 eV (around which the plane waves fade out), the Γ point alone, Gaussian smearing of 0.01 eV and a dipole correction. Each gas is one molecule in a box, at the same cutoff. Structures were converged on r²SCAN+rVV10's own forces, to 0.03 eV/Å unless a doubt says otherwise, by our optimiser, in which a learned potential only chooses the next point. Each energy is then a single point with a search for lower electronic states, magnetic ones included. The values in HSE06-D3(BJ), rev-vdW-DF2, RPBE and ωB97M-V are such single points on r²SCAN+rVV10's structures, and not those methods' own minima or saddles. RPBE has no dispersion term, so can put a state that dispersion binds, as it does a large adsorbed molecule, far too high.", "search": "Paths were searched with the potential PET-MAD (PET-MAD-S 1.6, learned from r²SCAN without spin), with D3(BJ) added. From 9 choices of reacting atoms it relaxed 218 poses with the bonds half made, tried to climb from 32 of them to saddles, and drove the bonds from 20 other starts, and found 36 paths, repeats included. The choices were of these sorts: at the grafted Ta, with the molecule's hydrogen going straight to the NMe₂; at the grafted Ta, with the molecule's proton passed on by an OH bonded to one Hf; at the grafted Ta, with the molecule's proton passed on by an OH bonded to one Hf and one Ta. A second learned potential made 171 further searches for saddles and relaxed 200 poses of the adsorbed gas. The path that is given began as the second potential's proposal. 6 of the lowest paths were then tried in DFT. The record gives one that runs downhill from the gas if there is one, and otherwise the lowest, preferring those without side reactions. Each saddle has a negative curvature in DFT, and was followed down on both sides. A lower path, or another reaction altogether, may exist. Any barrier between the gas and the path's start wasn't searched for in DFT.", "zero_point_terms": "They are harmonic, from the vibrations of 20 atoms at and around the reacting bonds, with all the others held. Each is for r²SCAN+rVV10's own states, and needn't suit a method whose value is between others.", "warnings": "The optimiser's points go through the program's interface for dynamics, which can warn of a trajectory's energy whenever the search jumps to an unrelated structure. A real change of electronic state at a given structure shows against its single point, and is then listed as a doubt."}, "known_errors": ["This sort of step missed our check against measurements. Against 4 measured apparent activation energies, of silanes with silica's OH and of water with Al–CH₃, with zero-point terms added, r²SCAN+rVV10 was off by 0.27 eV on average (31% of their mean size), and too low in 2. On the same structures the error was 0.26 eV (30%) in HSE06-D3(BJ), 0.28 eV (33%) in rev-vdW-DF2, 0.48 eV (56%) in RPBE. Of 5 differences over 0.3 eV between those cases, r²SCAN+rVV10 had the right sign in 3, and was off by 0.45 eV (55%) on average. One reference was measured in supercritical CO₂, and one is our slope through two measured rates. No barrier of a metal precursor, or on a nitride, was checked. As a rough test of energies, one molecule's ligand exchanges in r²SCAN+rVV10 released this share of a whole cycle's measured heat, which includes the film's condensation: 72% for Al₂O₃.", "In 97 random steps of this kind, searched with one potential, a second search with twice the tries found a path more than 0.1 eV lower, or one with no barrier, in 16, where barriers averaged 0.9 eV. Three slower ones hadn't ended, and neither search can find a mechanism that wasn't among its routes.", "On our structures, mostly of non-metals, VASP's single points repeated 133 of r²SCAN+rVV10's barriers to 0.008 eV on average (1% of their mean size), and 159 reaction energies to 0.012 eV (1%). A finer k-mesh moved such values by under 0.01 eV on average (under 1%), and by 0.17 eV at most.", "Energies are electronic ones, extrapolated to no smearing, with no zero-point, thermal or entropy terms and no spin–orbit coupling. They hold for this slab and coverage, and the slab's size wasn't varied for this case."], "doubts": ["Some of these results are doubtful; see the notes after them."], "reacting_bonds": {"site_and_mechanism": "at the grafted Ta, with the molecule's hydrogen going straight to the NMe₂", "bonds_to_form": ["H164–N128", "Ta126–O163"], "bonds_to_break": ["O163–H164"], "bonds_free_to_break_or_stay": ["Hf108–N128", "Ta126–N128"]}, "outcome": "Two saddles were found on the path.", "values": [{"quantity": "barrier", "definition": "The energy of saddle 2 less that of the adsorbed complex. It's the path's largest rise from a minimum to a later saddle. The path itself starts 0.11 eV above the latter, and no barrier between those two was calculated.", "eV": null}, {"quantity": "saddle's energy from the gas", "definition": "The energy of saddle 2 less that of the reactants apart. It's negative where the saddle lies below the gas's level.", "eV": null}, {"quantity": "reverse barrier", "definition": "The energy of saddle 2 less that of the path's end. It's the largest such rise on the way back from the path's end.", "eV": {"r²SCAN+rVV10": 0.58, "HSE06-D3(BJ)": 0.6, "rev-vdW-DF2": 0.56, "RPBE": 0.68, "ωB97M-V": 0.63}, "agreement": "The slab's 4 methods with dispersion span 0.07 eV, or 12% of r²SCAN+rVV10's value.", "zero_point_term_to_add_eV": {"r²SCAN+rVV10": -0.08}}, {"quantity": "adsorption energy", "definition": "The energy of the adsorbed complex less that of the reactants apart. It's negative where the gas binds, before it reacts. Only places near the reacting sites were searched.", "eV": {"r²SCAN+rVV10": -1.09, "HSE06-D3(BJ)": -0.97, "rev-vdW-DF2": -0.91, "RPBE": -0.3, "ωB97M-V": -1.07}, "agreement": "The slab's 4 methods with dispersion agree on the sign, and span 0.18 eV, or 17% of r²SCAN+rVV10's value. RPBE, without dispersion, has the same sign as r²SCAN+rVV10.", "zero_point_term_to_add_eV": {"r²SCAN+rVV10": 0.11}}, {"quantity": "reaction energy", "definition": "The energy of the products apart less that of the reactants apart. It's negative where the step releases energy. The surface after was relaxed from this path's end, and may not be in its lowest form.", "eV": {"r²SCAN+rVV10": -1.21, "HSE06-D3(BJ)": -1.2, "rev-vdW-DF2": -1.24, "RPBE": -2.2, "ωB97M-V": -1.12}, "agreement": "The slab's 4 methods with dispersion agree on the sign, and span 0.12 eV, or 10% of r²SCAN+rVV10's value. RPBE, without dispersion, has the same sign as r²SCAN+rVV10.", "zero_point_term_to_add_eV": {"r²SCAN+rVV10": 0.07}}, {"quantity": "reaction energy to the lowest product found", "definition": "The same equation's energy, to the lowest product of a separate search over sites and conformers, which a learned potential proposed and DFT relaxed. No path to that product was calculated. This case's series take this value. Its route or site, before it relaxed: at the grafted Ta, with the molecule's proton passed on by an OH bonded to one Hf. In it Hf108 is bonded to O95, O82, O87, O113, O115, O110 and N146; O122 is bonded to H164 and Hf99; Ta126 is bonded to O163, N137, O115, N155, O110 and N146; O163 is bonded to H165, Ta126 and Hf102; H164 is bonded to O122. It's the lower of the two in r²SCAN+rVV10, but in RPBE the product of the plain reaction energy lies lower.", "eV": {"r²SCAN+rVV10": -1.54, "HSE06-D3(BJ)": -1.53, "rev-vdW-DF2": -1.45, "RPBE": -1.79, "ωB97M-V": -1.47}, "agreement": "The slab's 4 methods with dispersion agree on the sign, and span 0.09 eV, or 6% of r²SCAN+rVV10's value. RPBE, without dispersion, has the same sign as r²SCAN+rVV10."}, {"quantity": "reaction energy before anything leaves", "definition": "The energy of the path's end less that of the reactants apart.", "eV": {"r²SCAN+rVV10": -0.43, "HSE06-D3(BJ)": -0.3, "rev-vdW-DF2": -0.21, "RPBE": 0.69, "ωB97M-V": -0.42}, "agreement": "The slab's 4 methods with dispersion agree on the sign, and span 0.22 eV, or 51% of r²SCAN+rVV10's value. RPBE, without dispersion, has the opposite sign to r²SCAN+rVV10.", "zero_point_term_to_add_eV": {"r²SCAN+rVV10": 0.15}}, {"quantity": "desorption energy of what leaves", "definition": "The energy of the products apart less that of the path's end. It includes the surface's relaxation afterwards, and no barrier to it was searched for.", "eV": {"r²SCAN+rVV10": -0.78, "HSE06-D3(BJ)": -0.89, "rev-vdW-DF2": -1.02, "RPBE": -2.89, "ωB97M-V": -0.7}, "agreement": "The slab's 4 methods with dispersion agree on the sign, and span 0.32 eV, or 41% of r²SCAN+rVV10's value. RPBE, without dispersion, has the same sign as r²SCAN+rVV10.", "zero_point_term_to_add_eV": {"r²SCAN+rVV10": -0.08}}], "notes": ["Where two minima follow each other on the path, the saddle between them wasn't located. They can differ in conformation or in bonding.", "No rate is given, since the barrier or the vibrations that were calculated don't support one."], "states": {"about": "All of these are r²SCAN+rVV10's, unless a key names another method. An atom's number is its place in the cell, and a bonded neighbour is any atom within about 1.3 times the sum of the covalent radii, which at a saddle can be a mere contact. Energies count from the surface before the step, with any arriving gas far away. An imaginary wavenumber is from DFT's curvature along a direction that the optimiser's model gave, so its size is a lower limit. Stiff vibrations are the harmonic ones above 1300 cm⁻¹, of the atoms around the reacting bonds alone. A slab's gap and edges are those of the whole thin slab at its k-points, surface states and underside included, so they aren't the material's own. Where a molecule has no bound empty level, its LUMO is a state of its box. The dipole is the whole cell's, and is positive where its positive end is on top.", "in_order": [{"state": "the surface before the step", "is": "a minimum", "lengths_Å": {"Hf108–N128": 2.36, "Ta126–N128": 2.29}, "bonded_neighbours_Å": {"Hf108": "O95 2.04, O82 2.11, O87 2.20, O113 2.21, O110 2.21, O115 2.21, N128 2.36", "Ta126": "O115 1.97, O120 2.21, N155 1.99, N146 2.04, N137 2.04, N128 2.29", "N128": "C129 1.46, C127 1.47, Ta126 2.29, Hf108 2.36"}, "bader_charges_e": {"Hf108": 2.72, "Ta126": 2.8, "N128": -1.24}, "gap_eV": {"r²SCAN+rVV10": 2.82, "HSE06-D3(BJ)": 3.77}, "band_edges_from_the_vacuum_eV": {"r²SCAN+rVV10": {"highest_filled": -4.57, "lowest_empty": -1.75}, "HSE06-D3(BJ)": {"highest_filled": -5.13, "lowest_empty": -1.37}}, "dipole_e_Å": 0.63}, {"state": "the arriving gas", "is": "a molecule of H₂O", "lengths_Å": {"O163–H164": 0.96}, "stiff_vibrations_per_cm": [1642, 3811, 3913], "bonded_neighbours_Å": {"O163": "H164 0.96, H165 0.96", "H164": "O163 0.96"}, "bader_charges_e": {"O163": -1.13, "H164": 0.57}, "homo_lumo_gap_eV": {"r²SCAN+rVV10": 7.22, "HSE06-D3(BJ)": 7.97}}, {"state": "the adsorbed complex", "is": "a minimum off the path, the lowest that was found with the gas whole, which may lie at another site", "energy_eV": -1.09, "lengths_Å": {"O163–H164": 0.99, "O163–Hf100": 2.23, "H165–N137": 1.79}, "bonded_neighbours_Å": {"Hf100": "O79 2.05, O103 2.10, O112 2.11, O94 2.16, O109 2.21, O163 2.23, O88 2.24", "N137": "C136 1.46, C138 1.46, Ta126 2.13", "O163": "H164 0.99, H165 1.00, Hf100 2.23", "H164": "O163 0.99", "H165": "O163 1.00"}, "bader_charges_e": {"Hf100": 2.74, "N137": -1.22, "O163": -1.28, "H164": 0.65, "H165": 0.62, "sum over the atoms from the gas": -0.01}, "gap_eV": {"r²SCAN+rVV10": 2.74, "HSE06-D3(BJ)": 3.7}, "dipole_e_Å": 0.76, "other_bonds_since_the_reactants": "Hf100–O163 formed"}, {"state": "the path's start", "is": "a minimum", "energy_eV": -0.98, "lengths_Å": {"H164–N128": 3.94, "Ta126–O163": 5.04, "O163–H164": 0.96, "Hf108–N128": 2.38, "Ta126–N128": 2.3}, "other_bonds_since_the_reactants": "Hf100–N137 and Hf102–O163 formed"}, {"state": "saddle 1", "is": "a saddle", "energy_eV": -0.6, "lengths_Å": {"H164–N128": 3.79, "Ta126–O163": 5.18, "O163–H164": 0.96, "Hf108–N128": 2.16, "Ta126–N128": 3.06}, "angles_deg": {"O163–H164–N128": 139, "Hf108–N128–H164": 89, "Ta126–N128–H164": 79, "H164–O163–Ta126": 32, "N128–Ta126–O163": 61}, "imaginary_wavenumber_per_cm": 88, "bonded_neighbours_Å": {"Hf108": "O95 2.07, O82 2.16, O110 2.19, O87 2.19, O113 2.21, O115 2.37, N128 2.16", "Ta126": "O115 1.92, O120 2.06, N155 2.00, N146 2.02, N137 2.11", "N128": "C127 1.45, C129 1.46, Hf108 2.16", "O163": "H164 0.96, H165 1.01, Hf102 2.31", "H164": "O163 0.96"}, "bader_charges_e": {"Hf108": 2.71, "Ta126": 2.78, "N128": -1.24, "O163": -1.24, "H164": 0.58}, "gap_eV": {"r²SCAN+rVV10": 2.42, "HSE06-D3(BJ)": 3.38}, "dipole_e_Å": 0.71, "other_bonds_since_the_reactants": "Hf102–O163 formed"}, {"state": "intermediate 1", "is": "a minimum", "energy_eV": -0.93, "lengths_Å": {"H164–N128": 3.71, "Ta126–O163": 4.92, "O163–H164": 0.96, "Hf108–N128": 2.11, "Ta126–N128": 4.16}, "other_bonds_since_the_reactants": "Hf100–N137, Hf102–O163 and O112–Ta126 formed"}, {"state": "intermediate 2", "is": "a minimum", "energy_eV": -0.58, "lengths_Å": {"H164–N128": 3.6, "Ta126–O163": 4.7, "O163–H164": 0.97, "Hf108–N128": 2.12, "Ta126–N128": 3.91}, "other_bonds_since_the_reactants": "Hf100–N137, Hf102–O163 and O112–Ta126 formed"}, {"state": "saddle 2", "is": "a saddle", "energy_eV": 0.15, "lengths_Å": {"H164–N128": 1.61, "Ta126–O163": 2.79, "O163–H164": 1.03, "Hf108–N128": 2.17, "Ta126–N128": 3.83}, "angles_deg": {"O163–H164–N128": 175, "Hf108–N128–H164": 102, "Ta126–N128–H164": 48, "H164–O163–Ta126": 92, "N128–Ta126–O163": 44}, "imaginary_wavenumber_per_cm": 79, "bonded_neighbours_Å": {"Hf108": "O95 2.07, O87 2.18, O82 2.18, O110 2.20, O113 2.21, O115 2.33, N128 2.17", "Ta126": "O115 1.96, O120 2.13, O112 2.41, N155 1.98, N146 2.00, N137 2.22", "N128": "C127 1.45, C129 1.46, Hf108 2.17", "O163": "H165 0.96, H164 1.03", "H164": "O163 1.03"}, "bader_charges_e": {"Hf108": 2.72, "Ta126": 2.8, "N128": -1.22, "O163": -1.21, "H164": 0.6}, "gap_eV": {"r²SCAN+rVV10": 2.32, "HSE06-D3(BJ)": 3.32}, "dipole_e_Å": 0.37, "other_bonds_since_the_reactants": "Hf100–N137 and O112–Ta126 formed"}, {"state": "the path's end", "is": "a minimum", "energy_eV": -0.43, "lengths_Å": {"H164–N128": 1.04, "Ta126–O163": 2.03, "O163–H164": 1.69, "Hf108–N128": 2.35, "Ta126–N128": 3.64}, "bonded_neighbours_Å": {"Hf108": "O95 2.06, O82 2.09, O87 2.14, O110 2.17, O113 2.23, O115 2.36, N128 2.35", "Ta126": "O115 1.97, O163 2.03, O120 2.16, N155 2.01, N146 2.02, N137 2.38", "N128": "H164 1.04, C127 1.47, C129 1.48, Hf108 2.35", "O163": "H165 0.96, Ta126 2.03", "H164": "N128 1.04"}, "bader_charges_e": {"Hf108": 2.73, "Ta126": 2.84, "N128": -1.16, "O163": -1.2, "H164": 0.47}, "gap_eV": {"r²SCAN+rVV10": 2.77, "HSE06-D3(BJ)": 3.76}, "dipole_e_Å": 0.56, "other_bonds_since_the_reactants": "Hf100–N137 formed"}, {"state": "the surface after the step", "is": "a minimum", "lengths_Å": {"Ta126–O163": 2.18}, "stiff_vibrations_per_cm": [3763, 3834], "bonded_neighbours_Å": {"Hf108": "O95 2.05, O82 2.08, O163 2.12, O87 2.15, O110 2.19, O115 2.22, O113 2.27", "Ta126": "O115 1.97, O163 2.18, O120 2.24, N155 1.99, N146 2.01, N137 2.01", "O163": "H165 0.96, Hf108 2.12, Ta126 2.18"}, "bader_charges_e": {"Hf108": 2.75, "Ta126": 2.81, "O163": -1.27}, "gap_eV": {"r²SCAN+rVV10": 3.41, "HSE06-D3(BJ)": 4.38}, "band_edges_from_the_vacuum_eV": {"r²SCAN+rVV10": {"highest_filled": -5.03, "lowest_empty": -1.62}, "HSE06-D3(BJ)": {"highest_filled": -5.63, "lowest_empty": -1.25}}, "dipole_e_Å": 0.57, "other_bonds_since_the_reactants": "Hf108–O163 formed"}, {"state": "the leaving gas", "is": "a molecule of C₂H₇N", "lengths_Å": {"H164–N128": 1.01}, "bonded_neighbours_Å": {"N128": "H164 1.01, C129 1.45, C127 1.45", "H164": "N128 1.01"}, "bader_charges_e": {"N128": -1.03, "H164": 0.34}, "homo_lumo_gap_eV": {"r²SCAN+rVV10": 5.15, "HSE06-D3(BJ)": 5.6}}]}, "structures": {"about": "Positions in Å of the reacting groups and the atoms that hold them, with the vacuum along +z. The slab is periodic in its plane, so two bonded atoms may be printed a cell apart. The minima and saddles are r²SCAN+rVV10's.", "the path's start": "O82 6.02 6.28 13.64; O87 3.21 7.21 13.99; O95 6.28 8.77 14.84; Hf102 4.47 3.22 14.90; Hf108 5.04 7.19 15.24; O110 4.10 5.26 15.47; O112 9.49 5.21 15.47; O113 3.89 9.07 15.53; O115 6.97 6.27 16.14; O120 8.15 8.91 16.79; Ta126 7.71 7.13 17.71; C127 4.61 6.78 18.28; N128 5.49 7.70 17.53; C129 5.20 9.06 18.00; H130 4.73 6.89 19.36; H131 4.83 5.75 18.01; H132 3.55 6.98 18.06; H133 5.85 9.78 17.49; H134 5.40 9.16 19.07; H135 4.15 9.33 17.82; N137 10.01 7.05 17.41; N146 7.67 8.13 19.49; N155 7.85 5.43 18.77; O163 5.00 2.92 17.12; H164 5.30 3.77 17.47; H165 5.83 2.34 17.12", "saddle 1": "O82 6.02 6.25 13.66; O87 3.21 7.22 14.00; O95 6.26 8.77 14.90; Hf102 4.47 3.21 14.91; Hf108 4.98 7.21 15.30; O110 4.08 5.21 15.39; O112 9.51 5.25 15.51; O113 3.89 9.12 15.52; O115 7.00 6.33 16.18; O120 8.20 8.86 16.77; Ta126 7.87 7.06 17.72; C127 4.54 6.17 18.25; N128 4.83 7.34 17.45; C129 4.37 8.52 18.17; H130 5.07 6.16 19.21; H131 4.82 5.27 17.70; H132 3.46 6.09 18.50; H133 4.84 9.43 17.77; H134 4.64 8.45 19.23; H135 3.28 8.66 18.11; N137 9.97 7.10 17.68; N146 7.40 8.15 19.36; N155 7.95 5.37 18.78; O163 5.00 2.79 17.12; H164 5.21 3.57 17.65; H165 5.86 2.25 17.11", "saddle 2": "O82 5.97 6.20 13.64; O87 3.19 7.19 14.00; O95 6.26 8.74 14.89; Hf102 4.48 3.22 14.78; Hf108 4.95 7.20 15.28; O110 4.05 5.20 15.39; O112 9.37 5.33 15.72; O113 3.88 9.12 15.47; O115 6.94 6.33 16.13; O120 8.30 8.46 16.73; Ta126 8.30 6.49 17.53; C127 3.21 7.32 17.91; N128 4.58 7.40 17.41; C129 5.17 8.59 18.00; H130 3.20 7.26 19.01; H131 2.70 6.44 17.54; H132 2.62 8.21 17.64; H133 6.17 8.78 17.62; H134 5.23 8.50 19.09; H135 4.55 9.49 17.79; N137 10.45 7.03 17.39; N146 7.86 7.47 19.23; N155 8.76 4.89 18.60; O163 5.91 5.32 18.34; H164 5.36 6.13 18.02; H165 5.81 4.72 17.60", "the path's end": "O82 5.98 6.24 13.65; O87 3.21 7.20 13.98; O95 6.25 8.75 14.88; Hf102 4.49 3.22 14.79; Hf108 4.96 7.18 15.20; O110 4.08 5.22 15.41; O112 9.47 5.24 15.56; O113 3.88 9.11 15.48; O115 6.94 6.35 16.19; O120 8.20 8.54 16.74; Ta126 8.03 6.68 17.80; C127 3.10 7.44 17.95; N128 4.50 7.50 17.49; C129 5.10 8.73 18.04; H130 3.05 7.52 19.04; H131 2.63 6.50 17.65; H132 2.53 8.26 17.51; H133 6.08 8.91 17.61; H134 5.20 8.64 19.12; H135 4.44 9.57 17.81; N137 10.35 7.04 17.39; N146 8.10 7.98 19.34; N155 8.74 4.96 18.57; O163 6.35 6.08 18.77; H164 5.03 6.74 17.96; H165 6.27 5.12 18.85"}, "notes_on_the_results": {"doubts": ["What leaves is still bonded at the path's end (Hf108–N128), yet its leaving costs little or nothing. The surface's rearrangement afterwards probably hides that cost, so the desorption energy and the largest rise may be far too low.", "One of the potential's lowest adsorbed complexes reacted as DFT relaxed it, by this step or another, so there may be a way with no barrier, or a deeper well before the saddle.", "In the adsorbed complex, from which the barrier counts, the gas is bonded to Hf100 and not to the reacting site. It binds there by 1.09 eV in r²SCAN+rVV10, so much of that value may be its release, and not the reaction's own barrier."]}, "run_times": ["search for the lowest product with the learned potential PET-MAD and D3(BJ), 2 runs (165 to 172 atoms): 1,077 to 1,199 s each on 16 vCPUs (AMD EPYC).", "first guesses at the step's saddles with the learned potential PET-MAD and D3(BJ), 2 runs (165 to 172 atoms): 722 to 1,218 s each on 16 vCPUs (AMD EPYC, Intel Xeon).", "relaxations with a learned potential, and not DFT, 3 runs (155 to 165 atoms): 41 to 66 s each on one shared H100.", "checks of the proposed structures with the learned potential PET-MAD and D3(BJ), 3 runs (165 to 172 atoms): 160 to 984 s each on 8 vCPUs (AMD EPYC).", "r²SCAN+rVV10 relaxation in our DFT code, with the learned potential PET-MAD choosing the steps, 16 runs (126 to 165 atoms): 44 to 741 s each on 16 vCPUs (AMD EPYC, Intel Xeon).", "r²SCAN+rVV10 single point in our DFT code, with a search for lower electronic states, 22 runs (126 to 165 atoms): 99 to 650 s each on 16 vCPUs (AMD EPYC, AMD EPYC 9755, Intel Xeon, Intel Xeon 6975P-C).", "r²SCAN+rVV10 relaxation of a molecule in our DFT code, with the learned potential PET-MAD choosing the steps (46 atoms): 52 s on 16 vCPUs (AMD EPYC).", "r²SCAN+rVV10 single point of a molecule in our DFT code, with a search for lower electronic states (46 atoms): 48 s on 16 vCPUs (AMD EPYC).", "search for the step's paths with the learned potential PET-MAD and D3(BJ) (165 atoms): 6,252 s on 16 vCPUs (Intel Xeon).", "searches for saddles and their ends with a learned potential, and not DFT, 3 runs (165 atoms): 38 to 789 s each on one shared H100.", "turning groups about their bonds, with no energies: 4 s on 4 vCPUs (AMD EPYC).", "r²SCAN+rVV10 relaxation of a molecule in our DFT code, with the learned potential PET-MAD choosing the steps, 3 runs (3 to 10 atoms): 12 to 32 s each on 8 vCPUs (AMD EPYC).", "r²SCAN+rVV10 single point of a molecule in our DFT code, with a search for lower electronic states, 3 runs (3 to 10 atoms): 15 to 30 s each on 8 vCPUs (AMD EPYC, AMD EPYC 9755).", "r²SCAN+rVV10 search for saddles and their ends in our DFT code, with the learned potential PET-MAD choosing the steps, 3 runs (165 atoms): 1,609 to 2,509 s each on 16 vCPUs (AMD EPYC, Intel Xeon).", "rev-vdW-DF2 single point in our DFT code, with a search for lower electronic states, 2 runs (155 to 162 atoms): 65 to 124 s each on 16 vCPUs (AMD EPYC, AMD EPYC 9755).", "RPBE single point in our DFT code, with a search for lower electronic states, 2 runs (155 to 162 atoms): 70 to 90 s each on 16 vCPUs (AMD EPYC).", "HSE06-D3(BJ) single point in our DFT code, with a search for lower electronic states, 2 runs (155 to 162 atoms): 23 to 26 s each on one H100.", "ωB97M-V single point in our DFT code, with a search for lower electronic states, 2 runs (155 to 162 atoms): 57 to 74 s each on one H100.", "rev-vdW-DF2 single point of a molecule in our DFT code, with a search for lower electronic states, 2 runs (3 to 10 atoms): 11 to 27 s each on 8 vCPUs (AMD EPYC, AMD EPYC 9755).", "RPBE single point of a molecule in our DFT code, with a search for lower electronic states, 2 runs (3 to 10 atoms): 6 to 12 s each on 8 vCPUs (AMD EPYC, AMD EPYC 9755).", "HSE06-D3(BJ) single point of a molecule in our DFT code, with a search for lower electronic states, 2 runs (3 to 10 atoms): 12 to 32 s each on 8 vCPUs (AMD EPYC, AMD EPYC 9755).", "ωB97M-V single point of a molecule in our DFT code, with a search for lower electronic states, 2 runs (3 to 10 atoms): 34 to 77 s each on 8 vCPUs (AMD EPYC, AMD EPYC 9755).", "rev-vdW-DF2 single points on 5 structures in our DFT code, with a search for lower electronic states (165 atoms): 469 s on 16 vCPUs (Intel Xeon).", "RPBE single points on 5 structures in our DFT code, with a search for lower electronic states (165 atoms): 403 s on 16 vCPUs (Intel Xeon).", "HSE06-D3(BJ) single points on 5 structures in our DFT code, with a search for lower electronic states (165 atoms): 8,474 s on 16 vCPUs (Intel Xeon).", "ωB97M-V single points on 5 structures in our DFT code, with a search for lower electronic states (165 atoms): 320 s on one H100.", "r²SCAN+rVV10 force constants by finite differences in our DFT code, 6 runs (155 to 165 atoms): 1,147 to 4,552 s each on 16 vCPUs (AMD EPYC, AMD EPYC 9755, Intel Xeon).", "r²SCAN+rVV10 force constants by finite differences in our DFT code, 2 runs (3 to 10 atoms): 35 to 274 s each on 8 vCPUs (AMD EPYC, AMD EPYC 9755)."]}